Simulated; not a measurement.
{"formula": "BaO", "space_group": "Fm-3m", "property": "barrier to an ion's migration", "of": {"ion": "Ba", "charge": 2, "mechanism": "vacancy", "path": "the easiest"}, "method": {"name": "r²SCAN in a supercell, on paths from nudged elastic bands in the learned potential PET-MAD", "program": "The DFT code, with UPET 0.3.1 and ASE 3.30 for the paths", "known_error": "For doubly charged ions in crystals without moments we have compared only four barriers with measurements, which plain r²SCAN missed by 0.1 to 0.3 eV, three of them too low."}, "notes": ["The barrier is the least energy, above the lowest form of one isolated vacancy, at which the hops that were found join into an endless path. The energy to make the vacancy, its binding to other defects, and zero-point motion are left out.", "The supercell has 54 atoms and repeats every 11.8 Å, with the crystal's lattice held. The vacancy is made by removing Ba²⁺, against a uniform background charge, so no polaron goes with it.", "The potential's own values and the size corrections come from structures that the learned potential PET-MAD relaxed and DFT didn't. The potential was trained on r²SCAN, and has no notion of charge.", "Each energy has its own size correction, for the strain between the defect and its periodic copies, which the potential finds in a cell of 324 atoms. By a sum over point charges, the charge's interaction with its copies makes the barrier too high by about 0.8 eV divided by the static permittivity, which wasn't calculated.", "Fixed settings of the search for hops, unless a run says otherwise: BFGS relaxes the defect's forms to 0.015 eV/Å or for 150 steps, whichever comes first. A band starts with 5 to 9 images between its ends, and has springs of 1 eV/Å² and the improved tangent. FIRE moves it to 0.3 eV/Å or for 25 steps, and then, with its top image climbing and looser limits for the others, to 0.04 eV/Å or for 80 steps. A band that passes a resting place is split there. A top image that hasn't settled is then moved on its own, by BFGS. A hop is given up if its ends relax to other places, if over 0.12 eV/Å is left on its top image, or if an atom jumps over 2.2 Å between images. In a larger cell BFGS relaxes each form and saddle to 0.01 eV/Å or for 110 steps, with a saddle kept from moving along its band. Any band still running 120 minutes into the search is stopped, and so is any relaxation at 180 minutes.", "Fixed settings of DFT's correction of a hop: it takes up to 10 quasi-Newton steps, which start from the potential's force constants and move no atom over 0.2 Å. They end once the next is predicted to change the energy by under 0.02 eV, or 0.06 after the last that is allowed, and that change is added. A saddle whose first forces reach 0.15 eV/Å (rms) is also tested by a step off it, if any step is left.", "The remaining notes are on the crystal's structure and ground state.", "The gap in r²SCAN is typically 20 to 30% too narrow, by our tests."], "caution": "Some of these results are doubtful; see the notes after them.", "values": {"barrier_eV": 1.35, "path_crosses_the_crystal": "in all three directions", "hops_calculated_in_DFT": [{"between": "two Ba sites", "length_Å": 3.92, "direction": "along ⟨110⟩", "saddle_above_the_lowest_form_eV": 1.35}], "neighbours_of_the_moving_ion": {"at_the_limiting_saddle": "4 O at 2.43 to 2.83 Å and 2 Ba at 3.32 Å", "nearest_other_atom_there": "Ba at 3.92 Å", "nearest_O_there_had_they_not_moved": "2.03 to 2.98 Å", "nearest_O_when_it_is_on_its_lattice_site": "6 at 2.77 Å"}, "size_correction_in_the_barrier_eV": 0.17, "by_the_learned_potential_alone": {"barrier_eV": 1.24, "energies_along_the_limiting_hop_without_size_correction_eV": [0.0, 0.11, 0.38, 0.87, 1.07, 0.88, 0.37, 0.13, 0.0], "limiting_hop_bows_by_Å": 0.5}}, "structure": {"cell": {"a": 5.544}, "sites": [["Ba", "4a", 0, 0, 0], ["O", "4b", 0.5, 0.5, 0.5]], "relaxed_in": "r²SCAN", "starting_structure": "a measured one from the Crystallography Open Database"}, "ground_state": {"method": "r²SCAN", "program": "dft", "energy_above_hull_meV_per_atom": 0, "magnetic_order": "none"}, "notes_on_the_results": {"notes": ["For the vacancy, DFT's energy is that of a structure which the potential relaxed and DFT didn't, since DFT's forces on it were already small.", "On the potential's vacancy and saddle, r²SCAN found forces of 0.05 eV/Å (rms). Relaxing the saddle in r²SCAN moved atoms by up to 0.05 Å. That took 1 step for the saddle.", "In the supercell the potential has 1.07 eV for the saddle that limits its own easiest path, and on the same structures, with no atom moved, a second potential, PET-OMat, has 1.39 eV.", "The search follows a limited number of forms and hops, and can miss a lower path. Of 2 candidate hops, 1 was followed to a saddle."]}, "run_times": {"this_property": ["The learned potential PET-MAD, relaxations and nudged elastic bands for a vacancy's hops (53 atoms, at least 1 path, minima and saddles relaxed again with 323 atoms): 97 s on 16 vCPUs (AMD EPYC).", "The learned potential PET-MAD, finite-difference Hessian to precondition DFT's steps, 2 runs (53 atoms): 35 to 38 s each on 4 vCPUs (AMD EPYC).", "r²SCAN single point, 3 runs (53 atoms, 1 k-point, charged cell): 15 to 34 s each on 4 vCPUs, summing to 80 s.", "Together these used 36 vCPU-minutes."]}}